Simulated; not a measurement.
{"formula": "Mg2V3O8", "space_group": "P6_3mc", "property": "Bader charges", "method": {"name": "r²SCAN+U (U = 1 eV on V), with Bader's analysis of the density", "program": "our DFT code", "known_error": "In our tests on over 100 crystals, our DFT code's and VASP's mean charges of an element differed by 0.01 e in the median, and by about 0.3 e at most, in perchlorates, where our DFT code's match a calculation with all the electrons."}, "notes": ["Sites are numbered by element in the order of the structure's list, and are given only where an element's atoms differ by 0.05 e or more.", "A Bader charge is not an oxidation state: in a salt it's usually smaller, and in an alloy it also counts how the atoms share the space.", "Our own script averages the atoms' charges, and gives any maximum of the density on a bond between two like atoms of a non-metal or metalloid to those atoms.", "The remaining notes are on the crystal's structure and ground state.", "r²SCAN+U can choose the wrong magnetic order, or give one to a crystal that really has none.", "A U can give moments to a compound with one d electron that really has none, as it does the metal SrVO₃, and VO₂, whose ions really pair."], "caution": "The crystal's structure or ground state is in some doubt; see the notes after the results.", "values": {"mean_charges_e": {"Mg": 1.76, "V": 2.2, "O": -1.27}, "charges_of_unlike_sites_e": {"O1": -1.12, "O2": -1.33, "O3": -1.19, "O4": -1.37}, "mean_basin_volumes_Å3": {"Mg": 4.9, "V": 6.9, "O": 13.3}}, "structure": {"cell": {"a": 5.808, "c": 9.378}, "sites": [["Mg", "2b", "1/3", "2/3", 0], ["Mg", "2b", "1/3", "2/3", 0.4034], ["V", "6c", 0.1617, 0.8383, 0.6792], ["O", "2a", 0, 0, 0.067], ["O", "2b", "1/3", "2/3", 0.7903], ["O", "6c", 0.1641, 0.8359, 0.2765], ["O", "6c", 0.4823, 0.5177, 0.5597]], "relaxed_in": "r²SCAN+U (U = 1 eV on V)", "starting_structure": "a calculated one from the Materials Project"}, "ground_state": {"method": "r²SCAN+U", "program": "our DFT code", "energy_above_hull_meV_per_atom": 53, "magnetic_order": "ferromagnetic", "kind_of_order_is_decided_in_this_method": false}, "notes_on_the_results": {"notes": ["The remaining notes are on the crystal's structure and ground state.", "Another structure of this formula, one from the Materials Project in space group P31c, lies 10 meV per atom below the crystal.", "The magnetic order is undecided, since the lowest states are too close to rank with confidence."]}, "run_times": {"this_property": ["Our DFT code, r²SCAN+U single point with Bader charges (26 atoms, 196 k-points, spin-polarised): 46 s on 16 vCPUs (AMD EPYC)."]}}